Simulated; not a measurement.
{"formula": "K2MnGeTe4", "space_group": "I-42m", "property": "electric field gradients and quadrupole couplings", "method": {"name": "r²SCAN+rVV10", "program": "dft", "known_error": "In our tests on 74 crystals, none a known magnet or with a U, 83 quadrupole couplings lay typically 10% from the measured ones, but small ones can be far off, and in four salts with nearly degenerate d orbitals Fe's Mössbauer splittings were mostly 1.6 to 3 times too large."}, "notes": ["The gradients are for atoms at rest. Vzz is the tensor's principal value of largest size. A coupling is the size of eQVzz/h, for the isotope's tabulated quadrupole moment Q (Stone, IAEA, INDC(NDS)-0833, 2021).", "Spin–orbit coupling is left out, which can move the gradients at and beside Te. In our tests it moved some heavy elements' by next to nothing, and Bi's in Bi₂Se₃ by over half.", "The gradients are those of the magnetic state, whose order, uneven filling of the orbitals or slight distortion can give a site a gradient or an asymmetry that the structure's symmetry forbids. Where it makes a site's atoms differ, the largest is given. An NQR line leaves out the hyperfine field of that order, which would split it.", "The remaining notes are on the crystal's structure and ground state.", "Without a U, the gap in r²SCAN+rVV10 of a compound with moments on an open d shell can be several times too narrow.", "With spin–orbit coupling a gap in r²SCAN+rVV10 is usually too narrow, so it needn't be nearer the real one than the gap without.", "r²SCAN+rVV10 can choose the wrong magnetic order, or give one to a crystal that really has none."], "structure": {"cell": {"a": 8.522, "c": 7.056}, "sites": [["K", "4c", 0, 0.5, 0], ["Mn", "2a", 0, 0, 0], ["Ge", "2b", 0, 0, 0.5], ["Te", "8i", 0.1685, 0.1685, 0.2668]], "relaxed_in": "r²SCAN+rVV10", "starting_structure": "a calculated one from the Alexandria database"}, "values": {"sites": {"K": {"Vzz_1e21_V_per_m2": 1.83, "asymmetry": 0.25, "isotope": "39K", "quadrupole_coupling_size_MHz": 2.66, "highest_NQR_line_MHz": 1.35}, "Mn": {"Vzz_1e21_V_per_m2": -1.79, "asymmetry": 0.0, "Vzz_axis": "along c", "isotope": "55Mn", "quadrupole_coupling_size_MHz": 14.3, "highest_NQR_line_MHz": 4.28}, "Ge": {"Vzz_1e21_V_per_m2": -0.039, "asymmetry": 0.1, "isotope": "73Ge", "quadrupole_coupling_size_MHz": 0.184, "highest_NQR_line_MHz": 0.031}, "Te": {"Vzz_1e21_V_per_m2": 53.0, "asymmetry": 0.33}}}, "ground_state": {"method": "r²SCAN+rVV10", "program": "dft", "energy_above_hull_meV_per_atom": 0, "magnetic_order": "antiferromagnetic"}, "notes_on_the_results": {"notes": ["By Löwdin's projections, Mn's d orbitals hold 5.36 electrons, and dxy + dx²−y² − (dxz + dyz)/2 − dz² is −0.04, with z along the axis of Vzz. These counts move charge from anions to cations, so they compare only between sites with like neighbours, and to about 0.03 electron. A positive imbalance makes Vzz more positive, but uneven p orbitals, which aren't counted, often outweigh it."]}, "run_times": {"this_property": ["r²SCAN+rVV10 single point with electric field gradients (16 atoms, 108 k-points, spin-polarised): 69 s on 16 vCPUs (Intel Xeon).", "r²SCAN+rVV10 single point (16 atoms, 108 k-points, spin-polarised): 72 s on 16 vCPUs (Intel Xeon).", "Together these used 38 vCPU-minutes."]}}